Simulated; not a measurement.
{"formula": "LaNiPdGa", "space_group": "R3m", "property": "optical response and colour of a metal", "method": {"name": "r²SCAN", "program": "dft", "known_error": "In our tests on 21 metals, its reflectance near 633 nm missed the measured one by 4 percentage points in the median, but by 19 to 28 in copper, TiN and AuAl₂, and in an earlier test by 38 in VN."}, "notes": ["The spectrum is that of independent particles, without local fields or spin–orbit coupling. The free electrons' damping isn't calculated, but taken as 0.1 eV. The transitions between bands are smeared by 0.1 eV, and their lifetimes, which would smooth peaks and dips, are left out.", "A reflectance is a flat surface's at normal incidence, and the colour is that of its mirror reflection in daylight. They and ε are means over polarisations. The film is free-standing and has that mean ε, and the sunlight is AM1.5G. The sphere is far smaller than the wavelength, and a value for a range is a mean over photon energy.", "r²SCAN misplaces the f levels of La, so the transitions from or to them are unreliable.", "The lowest plasmon is taken as the first energy at which ε₁ rises through zero with an ε₂ under 2, or under 5 if that zero is sharp. The strongest peak of energy loss can lie far higher. Over 8 eV ε₁ often grazes zero, so the plasmon can be many eV wide, and another zero could have counted. Its energy hasn't been tested against measurement."], "values": {"unscreened_plasma_energy_of_free_electrons_eV": 5.0, "least_unscreened_plasma_energy_over_polarisations_eV": 3.54, "polarisation_of_plasmon_and_onset": "across c", "lowest_plasmon_eV": 12.12, "interband_onset_eV": null, "reflectance_percent": {"450 nm": 52, "550 nm": 57, "633 nm": 55, "650 nm": 54}, "permittivity_at_633_nm": {"ε1": -2.8, "ε2": 17}, "interband_ε2": {"0.5 eV": 63, "0.75 eV": 30, "1 eV": 22, "1.25 eV": 18, "1.5 eV": 18, "2 eV": 17, "3 eV": 9.8, "5 eV": 5.9}, "plasmonic_quality_−ε1/ε2_at_633_nm": 0.16, "colour_CIELAB": {"L*": 80, "a*": -1, "b*": 4, "C*": 4}, "sunlight_absorbed_by_an_opaque_piece_percent": 39, "daylight_through_a_10_nm_film_percent": 30, "width_of_hyperbolic_range_eV": 0.0, "absorption_of_a_small_sphere_in_water_um2_per_um3": {"400 to 700 nm": 20, "700 to 1350 nm": 6.1}, "mean_interband_ε2_from_800_to_2500_nm": 27}, "structure": {"cell": {"a": 4.279, "c": 14.776}, "sites": [["La", "3a", 0, 0, 0], ["Ni", "3a", 0, 0, 0.2009], ["Pd", "3a", 0, 0, 0.796], ["Ga", "3a", 0, 0, 0.5107]], "relaxed_in": "r²SCAN", "starting_structure": "a calculated one from the Alexandria database"}, "ground_state": {"method": "r²SCAN", "program": "dft", "energy_above_hull_meV_per_atom": 51, "magnetic_order": "none"}, "notes_on_the_results": {"notes": ["The free electrons' plasma energy is 5.00 eV (5.6 across c and 3.5 along c). The plasmon is given for light polarised across c, where the crystal conducts best. With the transitions between bands, the lowest plasmon lies at 12.12 eV, where that polarisation's ε₁ rises through zero and ε₂, with the free electrons' part, is 0.99. By axis, the lowest plasmons are: none under 8 eV across c and 7.18 eV (a zero at 1.10 eV is too damped) along c.", "For light polarised across c, the ε₂ of the transitions between bands is already over 1 at 0.3 eV, the lowest energy that is looked at, so no onset is given. A clear window, in which it stays under 1 just above the plasmon, is looked for only where the plasmon lies under 5 eV.", "At 633 nm, by axis, ε is −6.0 + 18i across c and 3.8 + 15i along c. Depending on the polarisation, it reflects 59% across c and 45% along c, a contrast of 14 points.", "The absorption of a small sphere of it in water has no strong, clear peak between 0.5 and 5 eV, but rises to 75 μm² per μm³ by 5 eV. The sphere's plasmon needs ε₁ near −3.5 and a small ε₂.", "From 1.10 eV to 2.99 eV, ε₁ is negative for one polarisation and positive for another, and that is the widest of several such stretches. But to count as hyperbolic it has to be larger in size than ε₂ in both, and no such range is 0.05 eV wide. Within that stretch it comes nearest at 2.48 eV, where ε is −6.3 + 11i across c and 4.1 + 13i along c."]}, "run_times": {"this_property": ["r²SCAN single point with independent-particle optics (4 atoms, 700 k-points, 175-point k-mesh for the optics, 77 bands, k·p interpolation between the k-points): 48 s on 4 vCPUs (AMD EPYC)."]}}